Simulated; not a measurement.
{"formula": "YMg2GeN", "space_group": "P4/mmm", "property": "Bader charges", "method": {"name": "r²SCAN, with Bader's analysis of the density", "program": "our DFT code", "known_error": "In our tests on over 100 crystals, our DFT code's and VASP's mean charges of an element differed by 0.01 e in the median, and by about 0.3 e at most, in perchlorates, where our DFT code's match a calculation with all the electrons."}, "notes": ["A Bader charge is not an oxidation state: in a salt it's usually smaller, and in an alloy it also counts how the atoms share the space.", "Our own script averages the atoms' charges, and gives any maximum of the density on a bond between two like atoms of a non-metal or metalloid to those atoms.", "Electrons between the atoms, as in an electride, count as an atom's unless the density has a maximum there."], "caution": "The crystal's structure or ground state is in some doubt; see the notes after the results.", "structure": {"cell": {"a": 4.258, "c": 4.722}, "sites": [["Y", "1a", 0, 0, 0], ["Mg", "2e", 0, 0.5, 0.5], ["Ge", "1c", 0.5, 0.5, 0], ["N", "1b", 0, 0, 0.5]], "relaxed_in": "r²SCAN", "starting_structure": "a calculated one from the Alexandria database"}, "values": {"mean_charges_e": {"Y": 1.72, "Mg": 1.62, "Ge": -2.56, "N": -2.41}, "mean_basin_volumes_Å3": {"Y": 14.7, "Mg": 6.1, "Ge": 39.8, "N": 18.9}}, "ground_state": {"method": "r²SCAN", "program": "our DFT code", "energy_above_hull_meV_per_atom": 76, "magnetic_order": "none"}, "notes_on_the_results": {"notes": ["The remaining notes are on the crystal's structure and ground state.", "The ground state's bands, in r²SCAN, touch or overlap only slightly, and that functional can close a real gap."]}, "run_times": {"this_property": ["Our DFT code, r²SCAN single point with Bader charges (5 atoms, 1,008 k-points): 9 s on 4 vCPUs (AMD EPYC)."]}}